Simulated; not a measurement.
{"formula": "Rh6In2C", "space_group": "P4/mmm", "property": "band gap", "method": {"name": "HSE06, without phonons or spin–orbit coupling", "program": "dft", "known_error": "In our tests HSE06 closed several narrow gaps, of up to 0.3 eV, and an optical one of 0.75 eV. A zero can also be false where the real crystal has a lower symmetry."}, "values": {"band_gap_eV": 0.0, "band_gap_with_spin_orbit_eV": null}, "structure": {"cell": {"a": 4.057, "c": 7.817}, "sites": [["Rh", "2e", 0, 0.5, 0.5], ["Rh", "2f", 0, 0.5, 0], ["Rh", "2g", 0, 0, 0.2575], ["In", "2h", 0.5, 0.5, 0.2601], ["C", "1a", 0, 0, 0]], "relaxed_in": "r²SCAN", "starting_structure": "a calculated one, made by putting other elements into a structure from the Materials Project or the Crystallography Open Database and relaxing it with the learned potential PET-OMat"}, "ground_state": {"method": "r²SCAN", "program": "dft", "energy_above_hull_meV_per_atom": 64, "band_gap_eV": 0.0, "magnetic_order": "none"}, "notes_on_the_results": {"notes": ["HSE06 with spin–orbit coupling wasn't run, since so plain a metal would have no gap with it either.", "The remaining notes are on the crystal's structure and ground state.", "The crystal lies 64 meV per atom above another structure of this formula, one built by analogy with a form of Rh₆In₂B, in space group Fm-3m."]}, "run_times": {"this_property": ["HSE06 single point with band energies (9 atoms, 128 k-points, bands at 9 k-points): 22 s on 16 vCPUs (AMD EPYC)."]}}